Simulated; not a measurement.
{"material": "amorphous SiO₂/largely crystalline HfO₂ with an oxide layer of Mo, at 10.9×10¹⁴ cations/cm²", "family": "thinner and thicker dipole layers between amorphous silica and largely crystalline hafnia", "design": {"dopant": "Mo", "codopant": null, "share": 50, "cations": 12}, "added_cations_1e14_per_cm2": {"Mo": 10.88}, "method": "Learned potentials made this structure. NEP89 quenched the two films, and PET-MAD relaxed them, and then, with every mass set to 25 u, melted the middle of the stack at 5000 K, held it at 3200 K for 4.5 ps, cooled it to 1400 K in 9 ps and then to 100 K, and relaxed it. r²SCAN at 500 eV (PAW, Γ point, dipole correction) then relaxed it for up to 12 steps, towards 0.12 eV/Å. Atoms tagged 0 stayed where the potentials put them, and those tagged 2 moved as one body. The undoped stacks' and crystalline oxides' values were calculated beforehand in the DFT code, with the same PAW files. A threshold shift is the vacuum step of a blank, which is the same stack with a layer of HfO₂, less this stack's. The blank's layer has as many cations as this one. What HSE06 adds to the blank is taken from a blank with eight. No cell was tested for whether bonds still join the silica to the hafnia.", "check_against_measurements": "At this dose the method failed its check. With La, Al and Y, mean shifts from the blank were 0.37 V off, where predicting no shift gives 0.29, though the three came out in the measured order. From the stack with no layer, which wasn't the check's zero, they were 0.20 V off. The measured values were interpolated or scaled from other doses, and the other elements and quantities are unchecked at this one. No measured shift was compared for Mo.", "limits": "There is no silicon channel, gate metal or fixed charge, and the layer was put at the interface by hand. The potentials have no explicit long-range electrostatics. PET-MAD's energies favour large dipoles more than r²SCAN's do, so it probably exaggerates differences between layers. The slab's free faces can set its gap. The melt's height is fixed by an assumed volume for each oxide, which the added thickness mostly repeats.", "note": "This is one small glass. Its step scatters from glass to glass by 0.6 to 1.2 V, depending on the layer, so only the mean of many is a prediction. A state's shares are as the DFT code divides it among the atoms, and another division would give other shares.", "zero_of_the_shifts": "The blank only adds HfO₂ to HfO₂, which should shift nothing, yet its vacuum step lies 0.41 ± 0.05 V from that of the stack with no layer, for an unknown cause. So the zero of these shifts is unsure by about that much, and those from the blank were mostly more negative than the measured ones.", "threshold_shift_of_all_cells_V": {"mean": -0.455, "standard_error": 0.092, "cells": 126, "mean_from_the_stack_with_no_layer": -0.041}, "r2SCAN": {"vacuum_step_hafnia_less_silica_eV": -1.226, "slab_gap_eV": 2.2, "highest_filled_state_shares": {"Si": 0.0, "O": 0.95, "Hf": 0.04, "Mo": 0.0}, "lowest_empty_state_shares": {"Si": 0.02, "O": 0.37, "Hf": 0.0, "Mo": 0.61}, "threshold_shift_V": -0.138, "largest_force_left_eV_per_angstrom": 0.107, "dopants": {"Mo": {"effective_coordination_number": 4.05, "oxygen_bond_angstrom": 1.798, "share_of_its_oxygens_on_Si": 0.18, "share_of_its_oxygens_on_Hf": 0.36}}, "Si_O_Si_bridges": 44, "oxygens_on_one_Si": 8, "O_O_bonds": 0}, "structure_from_the_learned_potentials": {"cell_angstrom": [10.5, 10.5, 33.0], "elements": "Si O O O O Si Si O O O Si O Si O O Si Si O Si Si O O O O O O O Si O O Si O O O O O O O Si O Si Si O O Si O Si O O O O Si O O O O Si O O O Si O O Si O O Si O O Si Si Si O O O O Hf O O Hf Hf O O O O O Hf O O O O O Hf O O O Hf O O O O O O Hf O O Hf Hf Hf O O O O O Hf O O Hf Hf Hf O O Hf O O Hf O O O O Hf Hf O O Hf O Hf O Hf Hf O Hf Hf O O Mo O O O O Mo O O O O O O O O O O Mo O O Mo O O O Mo O O O Mo O Mo Mo Mo O O Mo O Mo Mo O O O O O O O O O", "tags": "111110100100100011010101010011010011110010011010100100100001111001011011112111211211121112121122212211112122121221111112222221212122112222122222111111111111111111111111111111111111111111111111", "positions_angstrom": [[7.313, 5.227, 13.767], [5.882, 0.411, 14.633], [3.234, 9.238, 10.657], [0.196, 2.774, 12.98], [1.432, 4.12, 17.637], [1.683, 9.349, 5.929], [9.531, 6.066, 9.496], [3.358, 4.165, 8.525], [4.925, 0.256, 5.686], [9.835, 8.345, 12.751], [9.61, 0.079, 6.113], [5.833, 0.377, 8.153], [5.845, 9.045, 11.589], [0.012, 7.313, 8.805], [5.95, 8.423, 5.357], [5.747, 9.278, 8.423], [8.977, 2.98, 9.724], [5.838, 9.067, 9.982], [7.364, 8.308, 6.201], [7.146, 3.406, 12.285], [2.105, 6.207, 7.772], [0.364, 5.773, 12.643], [8.967, 1.576, 5.935], [8.08, 3.754, 13.605], [4.511, 8.769, 7.478], [5.099, 10.358, 12.193], [7.072, 8.589, 7.784], [4.584, 9.181, 5.884], [9.788, 4.4, 9.461], [5.885, 0.386, 19.097], [1.116, 0.447, 8.234], [0.49, 6.743, 16.643], [8.209, 4.13, 6.625], [3.106, 8.949, 5.206], [8.213, 9.669, 14.473], [2.473, 7.014, 12.008], [7.828, 3.289, 10.829], [6.349, 2.048, 12.54], [8.014, 2.541, 6.857], [8.266, 6.064, 8.526], [6.828, 9.777, 15.326], [0.682, 6.831, 7.4], [0.907, 7.991, 6.322], [9.069, 0.345, 12.228], [5.325, 1.049, 13.261], [1.533, 2.036, 8.219], [8.642, 9.438, 12.94], [8.243, 2.182, 8.429], [1.661, 5.168, 10.332], [2.145, 10.183, 7.241], [6.48, 2.259, 6.45], [2.646, 0.249, 10.486], [10.131, 0.107, 7.671], [10.202, 5.732, 6.745], [6.314, 4.824, 12.482], [7.892, 6.78, 6.032], [8.597, 5.654, 6.976], [3.987, 2.076, 7.259], [8.492, 9.428, 5.794], [9.122, 6.573, 10.942], [1.798, 5.543, 11.936], [3.684, 6.641, 9.749], [8.41, 6.374, 13.476], [5.31, 1.259, 6.89], [0.48, 10.253, 5.235], [3.445, 1.488, 9.732], [3.064, 2.584, 8.457], [1.262, 10.375, 9.708], [4.946, 7.738, 11.902], [2.675, 5.5, 9.092], [3.58, 7.664, 11.03], [9.594, 6.764, 12.472], [1.589, 6.229, 19.049], [9.067, 5.869, 22.38], [1.969, 9.264, 25.98], [4.237, 4.064, 15.051], [9.417, 1.782, 20.253], [4.388, 6.538, 16.775], [8.967, 9.264, 25.979], [3.725, 9.428, 22.431], [2.002, 6.918, 23.746], [3.719, 8.938, 27.793], [3.759, 7.943, 23.926], [5.468, 0.294, 22.048], [0.163, 2.71, 24.029], [1.964, 1.292, 25.779], [3.645, 4.222, 22.451], [0.175, 5.461, 24.23], [3.737, 5.42, 24.157], [5.468, 4.012, 25.979], [5.357, 2.994, 21.977], [8.969, 4.016, 25.982], [5.462, 6.779, 23.675], [0.082, 8.112, 20.427], [3.718, 1.245, 27.733], [0.217, 6.497, 27.744], [3.72, 10.377, 26.262], [7.213, 2.667, 23.738], [7.218, 6.496, 27.738], [1.969, 4.016, 25.977], [1.904, 8.403, 22.352], [3.748, 2.709, 23.889], [3.778, 0.154, 24.11], [5.45, 1.563, 23.631], [0.221, 3.686, 27.792], [0.088, 7.857, 24.086], [5.468, 7.792, 27.369], [0.217, 10.379, 26.263], [7.067, 4.156, 22.304], [7.217, 3.686, 27.794], [9.145, 8.538, 18.14], [0.217, 8.94, 27.792], [8.966, 1.292, 25.782], [3.666, 1.747, 20.377], [7.146, 9.42, 22.331], [5.606, 3.096, 18.891], [0.466, 0.233, 20.298], [8.988, 1.593, 23.653], [0.282, 4.281, 22.623], [8.967, 7.792, 27.37], [8.969, 6.543, 25.785], [3.719, 6.496, 27.741], [5.467, 2.54, 27.368], [5.466, 1.291, 25.783], [0.218, 1.246, 27.735], [1.951, 1.628, 23.71], [7.216, 8.937, 27.793], [9.158, 3.119, 22.012], [5.466, 6.539, 25.785], [0.185, 0.144, 23.986], [8.968, 2.541, 27.368], [1.967, 7.793, 27.373], [5.493, 8.273, 22.211], [7.212, 5.347, 24.068], [0.218, 5.131, 26.27], [5.469, 9.262, 25.977], [3.719, 5.13, 26.268], [7.219, 1.245, 27.74], [0.291, 9.608, 22.057], [7.218, 5.128, 26.267], [1.967, 6.543, 25.788], [1.968, 2.541, 27.365], [7.219, 10.379, 26.266], [3.718, 3.687, 27.793], [1.418, 8.807, 18.201], [5.63, 1.831, 20.017], [6.511, 7.883, 17.906], [9.015, 0.477, 21.922], [1.88, 3.093, 22.279], [3.242, 9.615, 20.278], [0.191, 1.32, 12.159], [5.392, 5.438, 22.196], [0.954, 2.533, 19.709], [6.878, 5.278, 17.55], [2.094, 2.225, 15.361], [7.336, 8.906, 12.139], [8.629, 0.523, 18.903], [6.093, 8.318, 15.344], [0.207, 4.764, 20.58], [2.09, 0.382, 22.173], [0.142, 0.218, 16.594], [8.089, 4.853, 18.792], [2.002, 0.974, 11.807], [9.346, 6.044, 18.653], [9.018, 7.014, 23.718], [8.873, 3.252, 18.792], [7.322, 2.092, 20.701], [9.012, 8.504, 22.446], [0.605, 5.045, 16.273], [2.69, 4.339, 12.582], [3.955, 1.91, 13.491], [7.401, 4.991, 20.409], [1.546, 4.292, 19.531], [1.659, 4.72, 14.849], [2.998, 3.375, 14.204], [0.421, 7.602, 18.783], [7.747, 9.512, 18.545], [1.994, 5.576, 22.326], [9.532, 4.446, 16.062], [6.014, 6.834, 16.541], [10.067, 1.995, 10.479], [1.361, 0.446, 15.446], [2.358, 0.588, 19.816], [2.522, 9.719, 15.538], [7.307, 7.861, 23.912], [2.464, 0.749, 18.137], [7.411, 9.087, 20.258], [0.542, 0.31, 13.791], [6.526, 5.689, 15.07], [7.245, 0.132, 24.046], [7.181, 10.168, 16.839], [3.127, 4.313, 20.252]]}, "structure_after_r2SCAN": {"cell_angstrom": [10.5, 10.5, 33.0], "elements": "Si O O O O Si Si O O O Si O Si O O Si Si O Si Si O O O O O O O Si O O Si O O O O O O O Si O Si Si O O Si O Si O O O O Si O O O O Si O O O Si O O Si O O Si O O Si Si Si O O O O Hf O O Hf Hf O O O O O Hf O O O O O Hf O O O Hf O O O O O O Hf O O Hf Hf Hf O O O O O Hf O O Hf Hf Hf O O Hf O O Hf O O O O Hf Hf O O Hf O Hf O Hf Hf O Hf Hf O O Mo O O O O Mo O O O O O O O O O O Mo O O Mo O O O Mo O O O Mo O Mo Mo Mo O O Mo O Mo Mo O O O O O O O O O", "tags": "111110100100100011010101010011010011110010011010100100100001111001011011112111211211121112121122212211112122121221111112222221212122112222122222111111111111111111111111111111111111111111111111", "positions_angstrom": [[7.342, 5.247, 13.796], [5.892, 0.442, 14.644], [3.238, 9.251, 10.652], [0.202, 2.834, 12.945], [1.41, 4.196, 17.659], [1.683, 9.349, 5.929], [9.53, 6.067, 9.497], [3.358, 4.165, 8.525], [4.925, 0.256, 5.686], [9.825, 8.381, 12.735], [9.61, 0.079, 6.113], [5.833, 0.377, 8.153], [5.834, 9.08, 11.596], [0.012, 7.313, 8.805], [5.95, 8.423, 5.357], [5.747, 9.278, 8.423], [8.979, 2.981, 9.729], [5.839, 9.096, 9.986], [7.364, 8.308, 6.201], [7.159, 3.436, 12.301], [2.105, 6.207, 7.772], [0.368, 5.811, 12.641], [8.967, 1.576, 5.935], [8.096, 3.771, 13.622], [4.511, 8.769, 7.478], [5.091, 10.394, 12.208], [7.072, 8.589, 7.784], [4.584, 9.181, 5.884], [9.789, 4.4, 9.457], [5.952, 0.445, 19.157], [1.116, 0.447, 8.234], [0.509, 6.82, 16.642], [8.209, 4.13, 6.625], [3.106, 8.949, 5.206], [8.234, 9.717, 14.483], [2.474, 7.041, 12.004], [7.843, 3.301, 10.845], [6.342, 2.089, 12.555], [8.014, 2.541, 6.857], [8.266, 6.064, 8.526], [6.855, 9.825, 15.349], [0.682, 6.831, 7.4], [0.907, 7.991, 6.322], [9.062, 0.384, 12.236], [5.324, 1.087, 13.279], [1.533, 2.036, 8.219], [8.636, 9.478, 12.942], [8.243, 2.182, 8.429], [1.664, 5.178, 10.34], [2.145, 10.183, 7.241], [6.48, 2.259, 6.45], [2.636, 0.256, 10.489], [10.131, 0.107, 7.671], [10.202, 5.732, 6.745], [6.346, 4.864, 12.501], [7.892, 6.78, 6.032], [8.597, 5.654, 6.976], [3.987, 2.076, 7.259], [8.492, 9.428, 5.794], [9.122, 6.581, 10.941], [1.8, 5.573, 11.94], [3.687, 6.643, 9.75], [8.427, 6.399, 13.487], [5.31, 1.259, 6.89], [0.48, 10.253, 5.235], [3.437, 1.495, 9.737], [3.064, 2.584, 8.457], [1.258, 10.37, 9.704], [4.947, 7.763, 11.897], [2.675, 5.5, 9.092], [3.584, 7.678, 11.024], [9.593, 6.795, 12.468], [1.602, 6.297, 19.056], [9.105, 5.887, 22.449], [2.019, 9.31, 26.037], [4.255, 4.122, 15.082], [9.453, 1.833, 20.293], [4.431, 6.611, 16.795], [9.017, 9.31, 26.036], [3.776, 9.463, 22.485], [2.05, 6.967, 23.807], [3.769, 8.984, 27.85], [3.81, 7.988, 23.97], [5.524, 0.334, 22.092], [0.213, 2.766, 24.092], [2.014, 1.337, 25.836], [3.702, 4.254, 22.503], [0.204, 5.526, 24.281], [3.796, 5.464, 24.209], [5.518, 4.058, 26.036], [5.414, 3.026, 22.019], [9.019, 4.062, 26.039], [5.522, 6.813, 23.73], [0.131, 8.195, 20.444], [3.767, 1.291, 27.79], [0.267, 6.543, 27.8], [3.769, 10.423, 26.319], [7.275, 2.712, 23.771], [7.268, 6.542, 27.795], [2.019, 4.061, 26.034], [1.938, 8.445, 22.417], [3.81, 2.753, 23.937], [3.832, 0.196, 24.158], [5.51, 1.599, 23.676], [0.27, 3.732, 27.849], [0.131, 7.913, 24.152], [5.518, 7.837, 27.426], [0.267, 10.425, 26.32], [7.14, 4.203, 22.349], [7.266, 3.732, 27.851], [9.182, 8.61, 18.153], [0.267, 8.985, 27.849], [9.016, 1.338, 25.839], [3.716, 1.799, 20.441], [7.212, 9.447, 22.388], [5.626, 3.144, 18.937], [0.514, 0.31, 20.366], [9.048, 1.634, 23.708], [0.339, 4.324, 22.685], [9.017, 7.838, 27.426], [9.019, 6.589, 25.842], [3.769, 6.542, 27.798], [5.517, 2.586, 27.425], [5.515, 1.337, 25.839], [0.267, 1.292, 27.792], [2.009, 1.67, 23.763], [7.266, 8.983, 27.85], [9.236, 3.156, 22.052], [5.516, 6.585, 25.842], [0.226, 0.195, 24.029], [9.018, 2.586, 27.425], [2.017, 7.839, 27.429], [5.555, 8.305, 22.274], [7.272, 5.398, 24.124], [0.268, 5.177, 26.326], [5.519, 9.308, 26.033], [3.769, 5.175, 26.324], [7.268, 1.29, 27.796], [0.322, 9.644, 22.114], [7.268, 5.174, 26.324], [2.017, 6.589, 25.845], [2.018, 2.586, 27.421], [7.269, 10.424, 26.322], [3.768, 3.732, 27.849], [1.447, 8.88, 18.205], [5.675, 1.893, 20.075], [6.567, 7.946, 17.926], [9.039, 0.52, 21.964], [1.933, 3.126, 22.338], [3.27, 9.656, 20.327], [0.185, 1.352, 12.171], [5.457, 5.467, 22.258], [0.989, 2.613, 19.734], [6.897, 5.334, 17.605], [2.094, 2.281, 15.378], [7.322, 8.947, 12.157], [8.656, 0.582, 18.952], [6.144, 8.355, 15.371], [0.27, 4.855, 20.651], [2.144, 0.423, 22.227], [0.116, 0.351, 16.653], [8.126, 4.916, 18.836], [1.984, 0.976, 11.805], [9.389, 6.1, 18.684], [9.076, 7.037, 23.791], [8.9, 3.316, 18.831], [7.371, 2.176, 20.746], [9.067, 8.514, 22.485], [0.605, 5.119, 16.288], [2.697, 4.383, 12.61], [3.956, 1.957, 13.517], [7.445, 5.056, 20.453], [1.57, 4.369, 19.569], [1.655, 4.769, 14.861], [3.009, 3.435, 14.235], [0.443, 7.684, 18.796], [7.771, 9.572, 18.582], [2.046, 5.609, 22.406], [9.519, 4.549, 16.078], [6.059, 6.877, 16.575], [10.072, 1.99, 10.472], [1.317, 0.528, 15.48], [2.401, 0.642, 19.885], [2.438, 9.776, 15.599], [7.372, 7.898, 23.984], [2.487, 0.805, 18.209], [7.462, 9.132, 20.295], [0.503, 0.37, 13.823], [6.574, 5.712, 15.112], [7.296, 0.173, 24.097], [7.206, 10.225, 16.862], [3.156, 4.38, 20.285]]}, "run_times": ["melt and quench of 2 cells with the learned potential PET-MAD, 64 runs (192 atoms): 2,609 to 7,186 s each on 4 vCPUs (AMD EPYC, Intel Xeon).", "r²SCAN relaxation, 127 runs (192 atoms): 134 to 1,825 s each on 16 vCPUs (AMD EPYC, Intel Xeon).", "HSE06 single point, 4 runs (192 atoms): 673 to 874 s each on 16 vCPUs (AMD EPYC)."]}